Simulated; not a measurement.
{"material": "amorphous SiO₂/largely crystalline HfO₂ with an oxide layer of 75% Ta and 25% V", "family": "dipole layers between amorphous silica and largely crystalline hafnia", "design": {"dopant": "Ta", "codopant": "V", "share": 25}, "added_cations_1e14_per_cm2": {"Ta": 5.44, "V": 1.81}, "method": "Learned potentials made this structure. NEP89 quenched the two films, and PET-MAD relaxed them, and then, with every mass set to 25 u, melted the middle of the stack at 5000 K, held it at 3200 K for 4.5 ps, cooled it to 1400 K in 9 ps and then to 100 K, and relaxed it. r²SCAN at 500 eV (PAW, Γ point, dipole correction) then relaxed it for up to 12 steps, towards 0.12 eV/Å. Atoms tagged 0 stayed where the potentials put them, and those tagged 2 moved as one body. The undoped stacks' and crystalline oxides' values were calculated beforehand in the DFT code, with the same PAW files. A threshold shift is the vacuum step of a blank, which is the same stack with a layer of HfO₂, less this stack's.", "check_against_measurements": "This method missed its check: for six elements, differences between mean shifts were 0.32 V off, where 0.25 was allowed and predicting no change gives 0.44. That supports a large change's direction, and not its size. The other quantities are unchecked. No measured shift was compared for V.", "limits": "There is no silicon channel, gate metal or fixed charge, and the layer was put at the interface by hand. The potentials have no explicit long-range electrostatics. PET-MAD's energies favour large dipoles more than r²SCAN's do, so it probably exaggerates differences between layers. The slab's free faces can set its gap. The melt's height is fixed by an assumed volume for each oxide, which the added thickness mostly repeats.", "note": "This is one small glass. Its step scatters from glass to glass by 0.6 to 1.2 V, depending on the layer, so only the mean of many is a prediction. A state's shares are as the DFT code divides it among the atoms, and another division would give other shares.", "zero_of_the_shifts": "The blank only adds HfO₂ to HfO₂, which should shift nothing, yet its vacuum step lies 0.26 ± 0.05 V from that of the stack with no layer, for an unknown cause. So the zero of these shifts is unsure by about that much, and those from the blank were mostly more negative than the measured ones. This layer's mean shift is negative from the blank and positive from the stack with no layer, so the calculation doesn't show which way it moves a threshold.", "threshold_shift_of_all_cells_V": {"mean": -0.199, "standard_error": 0.051, "cells": 126, "mean_from_the_stack_with_no_layer": 0.058}, "r2SCAN": {"vacuum_step_hafnia_less_silica_eV": -0.199, "slab_gap_eV": 2.283, "highest_filled_state_shares": {"Si": 0.0, "O": 0.94, "Hf": 0.06, "Ta": 0.0, "V": 0.0}, "lowest_empty_state_shares": {"Si": 0.01, "O": 0.26, "Hf": 0.01, "Ta": 0.01, "V": 0.7}, "threshold_shift_V": -0.422, "largest_force_left_eV_per_angstrom": 0.091, "dopants": {"Ta": {"effective_coordination_number": 4.76, "oxygen_bond_angstrom": 1.92, "share_of_its_oxygens_on_Si": 0.36, "share_of_its_oxygens_on_Hf": 0.46}, "V": {"effective_coordination_number": 3.8, "oxygen_bond_angstrom": 1.735, "share_of_its_oxygens_on_Si": 0.25, "share_of_its_oxygens_on_Hf": 0.5}}, "Si_O_Si_bridges": 41, "oxygens_on_one_Si": 13, "O_O_bonds": 0}, "structure_from_the_learned_potentials": {"cell_angstrom": [10.5, 10.5, 30.0], "elements": "Si O O Si Si O O O O Si O O O Si O Si O Si O O O O Si O Si Si Si Si O O Si O O O Si Si Si Si O O O O Si O O O Si O O O O O O O O Si O O O O O O O O O Si O Si O Si O Si O O O Hf O O Hf O Hf Hf Hf O O Hf Hf O Hf O O O Hf O Hf O O O O O Hf Hf O O Hf O Hf O O O O O O Hf Hf O O Hf O O O O O Hf O Hf O O O Hf O Hf O O O Hf Hf O O Hf O O O O Ta O O Ta O O O O O O O O O Ta Ta V O O O V O Ta O O O O Ta O", "tags": "0111101011101010110111000111001100110100100001010011111111011110001000012122112121212112222112111121222122111121111221221211222222122112121121211111111111111111111111111111", "positions_angstrom": [[6.169, 8.598, 8.531], [0.696, 10.442, 11.85], [9.742, 3.165, 9.74], [9.786, 10.13, 11.13], [8.24, 4.619, 15.523], [3.147, 6.063, 6.772], [3.445, 5.912, 10.756], [7.966, 6.501, 6.028], [5.311, 8.464, 9.921], [7.237, 9.595, 13.073], [5.107, 4.014, 17.302], [3.481, 0.656, 8.192], [9.228, 0.961, 20.83], [1.668, 5.991, 7.462], [6.142, 9.901, 11.924], [1.436, 3.488, 6.163], [9.801, 7.121, 13.245], [0.601, 7.44, 14.198], [7.749, 8.847, 8.722], [1.234, 3.545, 14.53], [4.896, 0.894, 10.296], [0.792, 6.842, 11.245], [9.06, 3.06, 6.508], [9.16, 4.525, 7.153], [2.323, 1.757, 8.379], [10.349, 3.813, 11.085], [4.111, 4.965, 11.893], [1.855, 5.952, 10.409], [2.502, 4.258, 5.15], [5.231, 5.897, 5.372], [8.907, 7.94, 9.43], [9.413, 5.005, 11.614], [0.892, 1.212, 8.901], [1.892, 6.64, 8.942], [4.902, 9.622, 10.994], [10.287, 3.051, 13.996], [6.396, 6.218, 6.516], [9.747, 6.572, 11.741], [6.425, 4.864, 7.453], [9.197, 1.808, 7.542], [8.738, 5.825, 16.492], [5.918, 7.503, 7.371], [6.14, 3.351, 6.876], [2.119, 2.193, 6.827], [5.834, 2.175, 7.946], [3.022, 2.639, 9.576], [3.899, 4.96, 5.799], [9.225, 4.242, 14.313], [10.445, 3.09, 5.568], [4.702, 3.563, 6.127], [8.052, 3.322, 16.473], [3.016, 1.469, 12.102], [1.255, 4.445, 10.558], [10.406, 2.807, 12.376], [5.222, 5.811, 12.709], [3.797, 2.197, 10.948], [4.668, 3.513, 11.341], [9.149, 0.776, 10.143], [7.493, 2.953, 5.994], [2.818, 4.595, 12.765], [8.54, 7.212, 10.842], [10.039, 8.963, 9.978], [1.575, 8.576, 13.567], [9.209, 6.753, 8.36], [0.376, 6.528, 6.541], [5.028, 0.92, 8.61], [8.677, 9.811, 12.325], [9.854, 1.72, 9.024], [5.696, 10.062, 8.11], [9.309, 6.097, 6.911], [1.32, 4.409, 7.523], [2.274, 4.733, 14.259], [7.411, 10.158, 23.033], [6.845, 5.11, 14.861], [2.157, 2.423, 24.798], [5.661, 3.794, 23.323], [0.713, 0.787, 19.337], [9.089, 8.428, 17.936], [3.913, 6.378, 24.426], [2.32, 8.836, 21.226], [2.161, 3.793, 23.325], [5.596, 9.995, 19.463], [9.16, 9.044, 23.325], [7.445, 0.376, 19.161], [5.664, 5.232, 24.849], [7.486, 2.042, 20.768], [0.303, 7.26, 20.668], [7.409, 7.632, 22.841], [0.413, 6.379, 24.426], [0.408, 7.631, 22.841], [9.161, 7.674, 24.799], [5.614, 8.787, 21.151], [4.386, 7.652, 17.247], [5.662, 10.482, 24.848], [1.969, 4.747, 19.318], [6.44, 7.294, 16.371], [6.712, 1.082, 16.739], [0.469, 3.562, 19.19], [2.158, 7.672, 24.801], [0.698, 8.86, 19.352], [2.16, 9.043, 23.327], [7.412, 6.379, 24.425], [3.906, 7.631, 22.842], [3.465, 9.392, 11.58], [0.411, 1.13, 24.423], [0.411, 10.157, 23.035], [0.325, 2.366, 20.734], [5.674, 6.135, 20.926], [2.269, 0.948, 21.204], [10.434, 7.841, 15.581], [0.407, 2.381, 22.839], [1.668, 0.621, 14.555], [7.122, 2.96, 18.953], [5.639, 4.629, 19.37], [7.403, 7.246, 20.747], [9.161, 10.482, 24.849], [3.904, 2.381, 22.84], [9.429, 10.166, 19.295], [0.412, 4.908, 23.036], [2.162, 10.481, 24.849], [2.095, 3.522, 21.206], [5.658, 2.424, 24.794], [0.628, 6.369, 18.786], [3.962, 7.314, 20.687], [2.164, 5.231, 24.85], [3.911, 1.13, 24.424], [9.158, 2.424, 24.795], [3.911, 4.907, 23.035], [5.658, 7.674, 24.797], [9.161, 3.795, 23.323], [9.077, 3.39, 21.243], [7.412, 1.13, 24.422], [3.91, 10.157, 23.035], [6.678, 8.218, 18.93], [3.826, 3.646, 19.44], [5.66, 9.045, 23.324], [3.937, 2.182, 20.783], [7.406, 2.383, 22.838], [5.667, 0.971, 20.897], [0.701, 7.928, 17.389], [9.162, 5.232, 24.849], [9.053, 8.801, 20.906], [7.412, 4.91, 23.033], [2.208, 6.259, 20.785], [2.29, 10.243, 12.989], [4.024, 10.119, 14.147], [9.13, 6.285, 20.886], [5.901, 6.646, 14.291], [6.824, 0.024, 14.333], [1.004, 9.956, 17.048], [9.933, 1.811, 14.953], [3.782, 8.726, 19.162], [4.356, 6.245, 18.797], [3.634, 4.429, 15.105], [4.402, 1.894, 15.767], [2.119, 2.142, 16.871], [1.52, 6.122, 14.432], [7.805, 7.078, 17.606], [5.187, 0.276, 15.434], [3.662, 3.519, 16.605], [9.366, 1.165, 17.564], [4.386, 7.157, 15.134], [2.524, 7.555, 16.924], [7.81, 1.979, 17.535], [3.812, 0.701, 19.222], [0.826, 1.086, 16.179], [2.537, 4.544, 17.365], [7.357, 5.81, 18.925], [4.957, 9.626, 16.951], [5.745, 3.495, 21.138], [2.242, 10.179, 19.815], [6.953, 8.041, 13.569]]}, "structure_after_r2SCAN": {"cell_angstrom": [10.5, 10.5, 30.0], "elements": "Si O O Si Si O O O O Si O O O Si O Si O Si O O O O Si O Si Si Si Si O O Si O O O Si Si Si Si O O O O Si O O O Si O O O O O O O O Si O O O O O O O O O Si O Si O Si O Si O O O Hf O O Hf O Hf Hf Hf O O Hf Hf O Hf O O O Hf O Hf O O O O O Hf Hf O O Hf O Hf O O O O O O Hf Hf O O Hf O O O O O Hf O Hf O O O Hf O Hf O O O Hf Hf O O Hf O O O O Ta O O Ta O O O O O O O O O Ta Ta V O O O V O Ta O O O O Ta O", "tags": "0111101011101010110111000111001100110100100001010011111111011110001000012122112121212112222112111121222122111121111221221211222222122112121121211111111111111111111111111111", "positions_angstrom": [[6.169, 8.598, 8.531], [0.775, 10.46, 11.79], [9.756, 3.169, 9.729], [9.865, 10.129, 11.092], [8.397, 4.674, 15.478], [3.147, 6.063, 6.772], [3.502, 5.909, 10.714], [7.966, 6.501, 6.028], [5.326, 8.447, 9.914], [7.332, 9.589, 13.006], [5.279, 4.046, 17.215], [3.481, 0.656, 8.192], [9.427, 1.004, 20.759], [1.668, 5.991, 7.462], [6.253, 9.908, 11.841], [1.436, 3.488, 6.163], [9.88, 7.118, 13.247], [0.712, 7.442, 14.16], [7.749, 8.847, 8.722], [1.363, 3.53, 14.494], [4.922, 0.906, 10.284], [0.853, 6.845, 11.248], [9.06, 3.06, 6.508], [9.16, 4.525, 7.153], [2.323, 1.757, 8.379], [10.39, 3.823, 11.062], [4.185, 4.963, 11.847], [1.904, 5.951, 10.405], [2.502, 4.258, 5.15], [5.231, 5.897, 5.372], [8.931, 7.958, 9.42], [9.459, 5.026, 11.576], [0.892, 1.212, 8.901], [1.892, 6.64, 8.942], [4.966, 9.625, 10.984], [10.403, 3.06, 13.968], [6.396, 6.218, 6.516], [9.806, 6.586, 11.739], [6.425, 4.864, 7.453], [9.197, 1.808, 7.542], [8.901, 5.906, 16.4], [5.918, 7.503, 7.371], [6.14, 3.351, 6.876], [2.119, 2.193, 6.827], [5.834, 2.175, 7.946], [3.042, 2.645, 9.557], [3.899, 4.96, 5.799], [9.378, 4.283, 14.271], [10.445, 3.09, 5.568], [4.702, 3.563, 6.127], [8.252, 3.389, 16.452], [3.069, 1.49, 12.091], [1.291, 4.449, 10.518], [10.491, 2.825, 12.345], [5.306, 5.792, 12.657], [3.832, 2.212, 10.928], [4.735, 3.516, 11.276], [9.165, 0.768, 10.135], [7.493, 2.953, 5.994], [2.886, 4.577, 12.703], [8.602, 7.247, 10.847], [10.09, 8.977, 9.912], [1.682, 8.557, 13.489], [9.209, 6.753, 8.36], [0.376, 6.528, 6.541], [5.028, 0.92, 8.61], [8.779, 9.782, 12.287], [9.854, 1.72, 9.024], [5.696, 10.062, 8.11], [9.309, 6.097, 6.911], [1.32, 4.409, 7.523], [2.385, 4.731, 14.214], [7.618, 10.21, 22.958], [6.981, 5.114, 14.819], [2.365, 2.475, 24.723], [5.869, 3.846, 23.248], [0.913, 0.834, 19.27], [9.278, 8.486, 17.877], [4.12, 6.43, 24.351], [2.532, 8.899, 21.148], [2.368, 3.845, 23.25], [5.806, 10.068, 19.415], [9.368, 9.096, 23.25], [7.648, 0.465, 19.06], [5.871, 5.284, 24.774], [7.701, 2.109, 20.7], [0.504, 7.317, 20.61], [7.617, 7.684, 22.766], [0.62, 6.431, 24.351], [0.615, 7.683, 22.766], [9.368, 7.726, 24.724], [5.823, 8.849, 21.08], [4.573, 7.721, 17.179], [5.87, 10.535, 24.773], [2.151, 4.795, 19.251], [6.599, 7.344, 16.284], [6.884, 1.162, 16.641], [0.673, 3.59, 19.109], [2.365, 7.725, 24.726], [0.902, 8.908, 19.292], [2.367, 9.095, 23.252], [7.62, 6.431, 24.35], [4.113, 7.683, 22.767], [3.543, 9.395, 11.581], [0.618, 1.182, 24.348], [0.618, 10.209, 22.96], [0.528, 2.409, 20.662], [5.878, 6.195, 20.85], [2.477, 1.006, 21.131], [10.595, 7.902, 15.544], [0.614, 2.433, 22.764], [1.73, 0.611, 14.524], [7.295, 3.017, 18.874], [5.844, 4.697, 19.298], [7.618, 7.299, 20.681], [9.368, 10.534, 24.774], [4.112, 2.433, 22.765], [9.633, 10.221, 19.225], [0.62, 4.96, 22.961], [2.369, 10.534, 24.774], [2.3, 3.578, 21.124], [5.866, 2.476, 24.719], [0.818, 6.412, 18.728], [4.174, 7.373, 20.615], [2.371, 5.283, 24.775], [4.119, 1.182, 24.349], [9.366, 2.476, 24.72], [4.119, 4.959, 22.96], [5.866, 7.726, 24.722], [9.369, 3.847, 23.248], [9.284, 3.44, 21.158], [7.619, 1.182, 24.347], [4.118, 10.209, 22.96], [6.872, 8.295, 18.857], [4.037, 3.722, 19.373], [5.868, 9.097, 23.25], [4.148, 2.247, 20.707], [7.614, 2.435, 22.763], [5.878, 1.033, 20.834], [0.885, 7.967, 17.343], [9.37, 5.285, 24.774], [9.258, 8.848, 20.834], [7.619, 4.962, 22.958], [2.425, 6.324, 20.702], [2.353, 10.258, 12.977], [4.115, 10.158, 14.106], [9.338, 6.335, 20.829], [6.016, 6.636, 14.238], [6.941, 0.048, 14.245], [1.171, 10.009, 17.012], [10.038, 1.824, 14.918], [4.0, 8.798, 19.091], [4.575, 6.318, 18.71], [3.772, 4.47, 15.025], [4.575, 1.962, 15.667], [2.287, 2.168, 16.811], [1.621, 6.116, 14.389], [7.974, 7.157, 17.529], [5.319, 0.327, 15.346], [3.834, 3.558, 16.531], [9.565, 1.213, 17.5], [4.517, 7.172, 15.078], [2.71, 7.644, 16.872], [7.98, 2.02, 17.477], [4.021, 0.776, 19.153], [0.934, 1.145, 16.185], [2.71, 4.582, 17.299], [7.563, 5.882, 18.849], [5.124, 9.697, 16.866], [5.954, 3.558, 21.058], [2.454, 10.238, 19.744], [7.037, 8.041, 13.491]]}, "run_times": ["melt and quench of 2 cells with the learned potential PET-MAD, 64 runs (172 atoms): 2,149 to 5,078 s each on 4 vCPUs (AMD EPYC, Intel Xeon).", "r²SCAN relaxation, 128 runs (172 atoms): 144 to 738 s each on 16 vCPUs (AMD EPYC, Intel Xeon).", "HSE06 single point, 4 runs (172 atoms): 580 to 1,245 s each on 16 vCPUs (AMD EPYC, Intel Xeon)."]}